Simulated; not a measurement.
{"formula": "DyVO4", "space_group": "I4_1/amd", "property": "the gap in a hybrid made for molecules, with unscreened exchange at long range", "method": {"name": "a long-range corrected hybrid, starting from the crystal as relaxed in r²SCAN", "program": "dft", "settings": {"hybrid": "LC-wPBE"}, "run_in": "LC-ωPBE", "as_run": ["The DFT code calculated the crystal as relaxed in r²SCAN, with no atom moved, in LC-ωPBE, which has no exact exchange at short range and 100% at long range, on PBE."], "in_general": "CAM-B3LYP (Yanai et al., 2004) and LC-ωPBE (Vydrov and Scuseria, 2006) lack a crystal's screening. Spin–orbit coupling and zero-point motion are left out. Allowing for those, in our tests CAM-B3LYP's gaps were 1 to 3 eV too wide in semiconductors and main-group oxides, and LC-ωPBE's 4 to 5, reaching 5 and 7 with partly filled d shells. CAM-B3LYP was within about 1 eV in alkali halides and alkaline-earth fluorides. The DFT code gives the levels and the moments. Our own scripts find the band edges, taking levels between the k-mesh's points from a like hybrid of shorter range.", "caveats": ["The 4f electrons of Dy are held in the core, so these bands lack their levels, some of which may really lie inside a gap.", "Our PAW files hold the 4f electrons of Dy in the core, as those of a trivalent ion, so its 4f moments and levels are left out unless a method treats that shell by name."]}, "notes": ["The DFT code calculated the crystal as relaxed in r²SCAN, with no atom moved, in LC-ωPBE, which has no exact exchange at short range and 100% at long range, on PBE.", "The 4f electrons of Dy are held in the core, so these bands lack their levels, some of which may really lie inside a gap."], "values": {"band_gap_by_LC-ωPBE_in_eV": 9.96}, "structure": {"origin_choice": 2, "cell": {"a": 7.121, "c": 6.269}, "sites": [["Dy", "4a", 0, 0.75, 0.125], ["V", "4b", 0, 0.25, 0.375], ["O", "16h", 0, 0.066, 0.2007]], "relaxed_in": "r²SCAN", "starting_structure": "a measured one from the Crystallography Open Database"}, "notes_on_the_results": {"notes": ["Band gap (LC-ωPBE): 9.96 eV, direct, at Γ. r²SCAN's own gap is 3.34 eV, and direct."]}, "run_times": {"this_calculation": ["LC-ωPBE single point (12 atoms, 32 k-points): 8 s on 16 vCPUs (AMD EPYC).", "The DFT code, double-range-separated hybrid single point with band energies (12 atoms, 32 k-points, bands at 1 k-point): 11 s on 16 vCPUs (AMD EPYC).", "Together these used 5.1 vCPU-minutes."]}}